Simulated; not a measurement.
{"formula": "KAg2PS4", "space_group": "I-42m", "property": "relaxed structure and ground state", "method": {"name": "r²SCAN+D3", "program": "dft", "in_general": "The crystal is relaxed with density functional theory in a plane-wave PAW code, using r²SCAN+D3, with spin. That is r²SCAN, a meta-GGA functional, with the D3(BJ) correction for dispersion forces. DFT starts from a learned potential's guess (PET-MAD or PET-OMat) where that lies near the starting structure, and from the starting structure too where the guess goes far. A few collinear magnetic orders are tried wherever a moment survives, and the relaxation keeps the starting symmetry unless such an order lowers it. All this is at 0 K, for perfectly ordered crystals, without zero-point energy, spin–orbit coupling or a Hubbard U. D3 adds an attraction between pairs of atoms, whose strength goes by their elements and their numbers of neighbours. It is used with Becke–Johnson damping and without its three-body term. D4 has one, but its pair terms differ too, since they depend on charges and have other fitted numbers. In the binding between layers, chains or molecules, that difference outweighed the triples in about half of 38 crystals that we compared. For some elements the pairs' strength can change abruptly with the number of neighbours, which put steps of up to 75 meV per atom in the energies of their measured crystals as we scaled the cells. Such steps turned up with Cr, Mn, Fe, Co, Ni, Ge, Mo, Tc, Ru, Pd, In, Sn, W, Re, Tl and Pb, though seldom with some of them."}, "values": {"volume_Å3_per_atom": 22.02, "density_g_per_cm3": 3.9, "formation_energy_eV_per_atom": -0.602, "band_gap_eV": 1.57, "least_direct_gap_eV": 1.92, "magnetic_order": "none"}, "structure": {"cell": {"a": 6.617, "c": 8.049}, "sites": [["K", "2a", 0, 0, 0], ["Ag", "4d", 0, 0.5, 0.25], ["P", "2b", 0, 0, 0.5], ["S", "8i", 0.1821, 0.1821, 0.3584]], "relaxed_in": "r²SCAN+D3", "starting_structure": "a measured one from the Crystallography Open Database", "before_relaxation": {"space_group": "I-42m", "cell": {"a": 6.647, "c": 8.169}, "sites": [["K", "2a", 0, 0, 0], ["Ag", "4d", 0, 0.5, 0.25], ["P", "2b", 0, 0, 0.5], ["S", "8i", 0.1813, 0.1813, 0.3602]]}}, "measured": ["Measured at an unlisted temperature: a = 6.647 Å and c = 8.169 Å (Wu and Bensch, Journal of Solid State Chemistry, 2008; COD 1509658). The relaxed volume is 2.4% smaller. In the measured cell, the relaxed fractional coordinates put every atom within 0.02 Å of its measured place."], "notes_on_the_results": {"notes": ["Relaxed KAg₂PS₄: space group I-42m, 8 atoms in the primitive cell, 22.02 Å³ per atom, 3.90 g/cm³", "Neighbours: K has 8 S (4 at 3.19 and 4 at 3.35 Å) [KS₈ triangular dodecahedron]. Ag has 4 S at 2.58 Å [AgS₄, with angles of 97 and 140°]. P has 4 S at 2.05 Å. S has 1 P at 2.05 Å, 2 Ag at 2.58 Å and 2 K at 3.19 and 3.35 Å. The shortest K–Ag distance is 3.87 Å.", "Formation energy: −0.602 eV per atom, from bcc K (space group Im-3m), fcc Ag (space group Fm-3m), black P (space group Cmce; measured enthalpies start from red P or else from white P, which lies higher) and orthorhombic S₈ (space group Fddd).", "Magnetism: no moments survive from a start with parallel spins.", "Band gap (r²SCAN+D3): 1.57 eV, indirect, from the zone-boundary point k = (0, 0, 1) to Γ. The least direct gap is 1.92 eV, at the zone-boundary point k = (0, 0, 1). Here k is in the reciprocal axes of the conventional cell."]}, "run_times": {"this_calculation": ["r²SCAN+D3 single point, 2 runs (8 atoms): 10 s (6×6×6 k-mesh) and 24 s (75 k-points, spin-polarised) on 4 vCPUs (Intel Xeon).", "r²SCAN+D3 relaxation (8 atoms, 75 k-points, 6 steps): 27 s on 4 vCPUs (Intel Xeon).", "r²SCAN+D3 single point with band energies, 2 runs (8 atoms, 75 k-points): 10 s (bands at 13 k-points) and 12 s (bands at 59 k-points) on 4 vCPUs (Intel Xeon).", "s-dftd3, D3 dispersion energies at several volumes (8 atoms): 1 s on 4 vCPUs (AMD EPYC).", "Together these used 5.6 vCPU-minutes."]}}